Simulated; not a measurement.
{"formula": "Tl3La2TbS6", "space_group": "C2/m", "property": "Bader charges", "method": {"name": "r²SCAN+rVV10, with Bader's analysis of the density", "program": "our DFT code", "known_error": "In our tests on ten compounds of lanthanides with 4f in the core, our DFT code's charge on the lanthanide was 0.03 to 0.08 e higher than VASP's, and no other element's differed by more."}, "notes": ["A Bader charge is not an oxidation state: in a salt it's usually smaller, and in an alloy it also counts how the atoms share the space.", "Our own script averages the atoms' charges, and gives any maximum of the density on a bond between two like atoms of a non-metal or metalloid to those atoms.", "The values leave out spin–orbit coupling.", "The remaining notes are on the crystal's structure and ground state.", "Tb is calculated as trivalent, with its 4f electrons held in the core, so their moment and levels are left out. Its PAW file is pslibrary's, regenerated with an added f projector that was set by agreement with VASP.", "The gap in r²SCAN+rVV10 is usually too narrow, but the 4f levels that are left out, above all Pr's and Tb's, can really lie inside a wide gap, and make the real one narrower still.", "The ground state's values with spin–orbit coupling are our DFT code's without it, plus the changes that VASP finds in r²SCAN, since our DFT code can't add it with our PAW files that hold 4f electrons in the core."], "structure": {"cell": {"a": 7.228, "b": 12.51, "c": 7.772, "beta": 108.01}, "sites": [["Tl", "2a", 0, 0, 0], ["Tl", "4g", 0, 0.3326, 0], ["La", "4h", 0, 0.1666, 0.5], ["Tb", "2d", 0, 0.5, 0.5], ["S", "4i", 0.2486, 0, 0.7083], ["S", "8j", 0.2288, 0.3396, 0.7046]], "relaxed_in": "r²SCAN+rVV10", "starting_structure": "a calculated one from the Alexandria database"}, "values": {"mean_charges_e": {"Tl": 0.6, "La": 1.91, "Tb": 1.94, "S": -1.26}, "mean_basin_volumes_Å3": {"Tl": 30.8, "La": 21.2, "Tb": 16.4, "S": 30.5}}, "ground_state": {"method": "r²SCAN+rVV10", "program": "our DFT code", "energy_above_hull_meV_per_atom": 13, "magnetic_order_without_4f_moments": "none"}, "run_times": {"this_property": ["Our DFT code, r²SCAN+rVV10 single point with Bader charges (12 atoms, 5×5×5 k-mesh): 12 s on 16 vCPUs (Intel Xeon)."]}}